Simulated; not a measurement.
{"formula": "Zr2N", "space_group": "P4_2/mnm", "property": "surface energy and work function", "of": {"face": "(1 0 0)", "termination": "Zr, with N at 1.10 Å beneath it as cut"}, "method": {"name": "r²SCAN on a slab", "program": "dft", "known_error": "In our r²SCAN tests, work functions were 0.2 eV too low on average and up to 0.7 (37 faces of 16 crystals), and five elements' mean surface energies within 21% of measurement; compounds' are untested."}, "notes": ["The surface stress is rough: in our test on one face of a metal, it went from 0.8 to 1.9 N/m with the mesh and the thickness.", "The cut breaks 44.7 Zr–Zr (3.21 Å) and 11.2 Zr–N (2.27 Å) bonds per nm², for the two new faces together.", "The slab is bare and stoichiometric. A learned potential (PET-OMat) chose its cut and starting positions, from which r²SCAN relaxed it. A reconstruction may have been missed, and no other thickness was tried."], "values": {"surface_energy_J_per_m2": 2.55, "work_function_eV": 3.41, "tensile_surface_stress_averaged_over_directions_N_per_m": 5.3, "outer_atoms_move_out_from_slab_middle_A": {"Zr": -0.23}}, "structure": {"cell": {"a": 5.414, "c": 3.303}, "sites": [["Zr", "4f", 0.2967, 0.2967, 0], ["N", "2a", 0, 0, 0]], "relaxed_in": "r²SCAN", "starting_structure": "a calculated one from the Materials Project", "slab": {"atoms": 18, "thickness_A": 16.2, "surface_cell": {"a": 3.3, "b": 5.41, "gamma": 90.0}}}, "ground_state": {"method": "r²SCAN", "program": "dft", "energy_above_hull_meV_per_atom": 0, "magnetic_order": "none"}, "run_times": {"this_property": ["The learned potential PET-OMat, first guess at the structure, which DFT may not use (6 atoms): 7 s on 4 vCPUs (Intel Xeon).", "The learned potential PET-OMat, screening and relaxations of candidate slabs, 4 runs (at most 112 atoms): from 36 s (1 face) to 3.9 min (12 faces) on 16 vCPUs, summing to 6.0 min.", "r²SCAN relaxation in a fixed cell (24 atoms, 55 k-points, cell with vacuum, 6 steps): 47 s on 4 vCPUs (AMD EPYC 9R45).", "r²SCAN relaxation in a fixed cell, 2 runs (cell with vacuum): 23 s (30 atoms, 49 k-points, 5 steps) and 28 s (18 atoms, 77 k-points, 7 steps) on 16 vCPUs (AMD EPYC).", "r²SCAN single point, 3 runs: from 16 s (6 atoms, 2,000 k-points) to 72 s (24 atoms, 136 k-points, cell with vacuum) on 4 vCPUs, summing to 1.8 min.", "r²SCAN single point, 2 runs (cell with vacuum): 27 s (18 atoms, 170 k-points) and 30 s (30 atoms, 100 k-points) on 16 vCPUs (AMD EPYC).", "r²SCAN single point (6 atoms, 2,312 k-points): 24 s on 4 vCPUs (Intel Xeon 6975P-C).", "Together these used 2.3 vCPU-hours.", "These runs were for 3 cuts of its faces together."]}}